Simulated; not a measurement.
{"formula": "MnWF6", "space_group": "R-3", "property": "infrared spectrum", "method": {"name": "r²SCAN+U (U = 1.7 eV on Mn and 3 eV on W), from the harmonic vibrations at Γ and the Born charges, with those charges from Berry phases, and with the electronic permittivity in HSE06", "program": "dft", "known_error": "In our tests of r²SCAN on 200 measured infrared and Raman lines of 41 crystals, half of the frequencies were within 1.6% and nine in ten within 7%, soft ones worst, but no intensity was compared with a measurement; none of those tests was on a magnet."}, "notes": ["In our tests HSE06's electronic permittivity was 5% below the measured one in MnO, and 7 to 25% below PBEsol+U's in four oxides.", "By symmetry, the optical modes are 3Ag + 3Eg, seen in Raman spectra alone; and 4Au + 4Eu, seen in infrared spectra alone.", "Only a few kinds of bond are examined in naming a mode's motion, so it may also stretch others.", "The lines are at their harmonic, transverse frequencies. Stability away from Γ wasn't calculated. Intensities are areas, averaged over directions and for a mole of the formula as it's written. A relative one has the largest as 100, and is null where symmetry forbids the line. Brackets give the direction of the field that is absorbed. Only the main shares of the kinetic energy are given.", "The values leave out spin–orbit coupling.", "The remaining notes are on the crystal's structure and ground state.", "The gap in r²SCAN+U may be too narrow, but a U on Mo or W can also open a gap in a crystal that is really a metal.", "The magnetic orders were compared without spin–orbit coupling, which is strong on W, and can change which is lowest.", "r²SCAN+U can choose the wrong magnetic order, or give one to a crystal that really has none."], "structure": {"cell": {"a": 5.205, "c": 14.66}, "sites": [["Mn", "3a", 0, 0, 0], ["W", "3b", 0, 0, 0.5], ["F", "18f", 0.0149, 0.38, 0.248]], "relaxed_in": "r²SCAN+U (U = 1.7 eV on Mn and 3 eV on W)", "starting_structure": "a calculated one from the Alexandria database"}, "values": {"infrared_active_lines": 8, "strongest_line_cm-1": 494, "its_intensity_km_per_mol": 1138, "total_intensity_km_per_mol": 2436, "highest_polar_longitudinal_frequency_cm-1": 630, "lines": [{"frequency_cm-1": 98, "symmetry": "Eg", "relative_intensity": null, "raman_active": true, "kinetic_energy": "F 100%"}, {"frequency_cm-1": 125, "symmetry": "Eu (⊥ c)", "relative_intensity": 11, "raman_active": false, "kinetic_energy": "F 87%"}, {"frequency_cm-1": 154, "symmetry": "Eg", "relative_intensity": null, "raman_active": true, "kinetic_energy": "F 100%"}, {"frequency_cm-1": 176, "symmetry": "Au (∥ c)", "relative_intensity": 9, "raman_active": false, "kinetic_energy": "F 51%, Mn 47%"}, {"frequency_cm-1": 182, "symmetry": "Eu (⊥ c)", "relative_intensity": 5, "raman_active": false, "kinetic_energy": "Mn 48%, F 33%, W 19%"}, {"frequency_cm-1": 196, "symmetry": "Ag", "relative_intensity": null, "raman_active": true, "kinetic_energy": "F 100%"}, {"frequency_cm-1": 200, "symmetry": "Au (∥ c)", "relative_intensity": 7, "raman_active": false, "kinetic_energy": "F 79%, W 21%"}, {"frequency_cm-1": 235, "symmetry": "Ag", "relative_intensity": null, "raman_active": true, "kinetic_energy": "F 100%"}, {"frequency_cm-1": 291, "symmetry": "Eu (⊥ c)", "relative_intensity": 19, "raman_active": false, "kinetic_energy": "F 61%, Mn 26%", "motion": "stretches Mn–F"}, {"frequency_cm-1": 298, "symmetry": "Au (∥ c)", "relative_intensity": 4, "raman_active": false, "kinetic_energy": "F 52%, Mn 37%", "motion": "stretches Mn–F"}, {"frequency_cm-1": 359, "symmetry": "Eg", "relative_intensity": null, "raman_active": true, "kinetic_energy": "F 100%", "motion": "stretches W–F"}, {"frequency_cm-1": 494, "symmetry": "Eu (⊥ c)", "relative_intensity": 100, "raman_active": false, "kinetic_energy": "F 87%", "motion": "stretches W–F"}, {"frequency_cm-1": 508, "symmetry": "Au (∥ c)", "relative_intensity": 59, "raman_active": false, "kinetic_energy": "F 85%", "motion": "stretches W–F"}, {"frequency_cm-1": 635, "symmetry": "Ag", "relative_intensity": null, "raman_active": true, "kinetic_energy": "F 100%", "motion": "stretches W–F and Mn–F"}]}, "ground_state": {"method": "r²SCAN+U", "program": "dft", "energy_above_hull_meV_per_atom": 0, "magnetic_order": "ferrimagnetic"}, "notes_on_the_results": {"notes": ["The Born charges, as means over directions and each element's atoms, are 2.59 for Mn, 4.30 for W and −1.15 for F. A line's dipole needn't follow from the mean Born charges, since their principal values run from −2.25 to −0.58 for F."]}, "run_times": {"this_property": ["r²SCAN+U finite-difference Γ-point phonons with their ground state (8 atoms, 5×5×5 k-mesh, spin-polarised): 55 s on 16 vCPUs (AMD EPYC).", "r²SCAN+U single point with Berry-phase polarisation (8 atoms, 6×6×6 k-mesh, spin-polarised): 12 s on 4 vCPUs (AMD EPYC).", "r²SCAN+U single point with Berry-phase polarisation, 8 runs (8 atoms, 6×6×6 k-mesh, spin-polarised): 12 to 19 s each on 16 vCPUs (AMD EPYC), summing to 2.4 min.", "HSE06 single point (8 atoms, 50 k-points, spin-polarised): 37 s on 16 vCPUs (AMD EPYC).", "HSE06 DFPT permittivity and Born charges with their ground state (8 atoms, 50 k-points, further k-points of its own for the field's response, spin-polarised): 1.8 min on 16 vCPUs (AMD EPYC).", "Together these used 91 vCPU-minutes."]}}